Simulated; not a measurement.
{"formula": "NbIr", "space_group": "P4/mmm", "property": "the elastic constants, and the bulk, shear and Young's moduli", "method": {"name": "small strains, starting from the crystal as relaxed in r²SCAN", "program": "VASP 6.6.1", "run_in": "r²SCAN", "as_run": ["VASP strained the relaxed crystal, in r²SCAN."], "in_general": "The cell is strained slightly along each independent direction, its atoms are relaxed, and the elastic constants are read from the stresses, in the ground state's own method and magnetic order. The moduli are Hill's means for a dense polycrystal at 0 K. They say how a perfect crystal gives at first, and nothing of when it yields or breaks. Our DFT code, VASP or ABINIT gives the forces and stresses, and our own scripts fit the constants to them. Outside our DFT code they also relax the atoms, and they correct VASP's stress for its cutoff."}, "notes": ["VASP strained the relaxed crystal, in r²SCAN."], "values": {"bulk_modulus_in_GPa": 276, "shear_modulus_in_GPa": 108, "Young's_modulus_in_GPa": 287}, "structure": {"cell": {"a": 2.861, "c": 3.87}, "sites": [["Nb", "1a", 0, 0, 0], ["Ir", "1d", 0.5, 0.5, 0.5]], "relaxed_in": "r²SCAN", "starting_structure": "a measured one from the Crystallography Open Database"}, "notes_on_the_results": {"notes": ["Elastic constants in GPa (atoms relaxed under strains of about 2%, x along a and y in the plane of a and b): C₁₁ = 452, C₁₂ = 153, C₁₃ = 202, C₃₃ = 471, C₄₄ = 134, C₆₆ = 47.8.", "A polycrystal, by Hill's mean: bulk modulus 276 GPa, shear modulus 108 GPa, Young's modulus 287 GPa, Poisson's ratio 0.33."]}, "run_times": {"this_calculation": ["The learned potential PET-OMat, finite-difference Hessian to precondition DFT's relaxation, 4 runs (2 atoms): 1 to 2 s each on 4 vCPUs (Intel Xeon), summing to 6 s.", "VASP, r²SCAN relaxation in a fixed cell for the elastic constants, 2 runs (2 atoms, 16,464 k-points, 1 step): 13 min to 2.9 h each on 32 vCPUs (AMD EPYC).", "VASP, r²SCAN relaxation in a fixed cell for the elastic constants, 2 runs (2 atoms, 16,464 k-points, 1 step): 3.2 to 4.9 min each on 16 vCPUs (AMD EPYC).", "Together these used 103 vCPU-hours."]}}